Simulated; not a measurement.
{"formula": "Fe2SeS3", "space_group": "Pm", "property": "band gap", "method": {"name": "HSE06, without phonons or spin–orbit coupling, but for the values that name the coupling", "program": "dft", "known_error": "In our tests on eight compounds of Cr, Fe, Co or Ni without moments, HSE06's gap was always wider than the measured one, by 0.5 to 2.3 eV, about as much as it lay above plain r²SCAN's."}, "notes": ["If this gap lies between the filled and the empty d levels of Fe, HSE06 may overstate it, since in pyrite it sets such levels over 1 eV farther apart than GW does (Zhang and Jiang, 2021, Front. Chem. 9, 747972).", "HSE06's band edges were sought on its k-mesh, at points where the ground state's bands lie at or near their edges, and where its own levels pointed to a narrower gap. So a place that symmetry doesn't fix is usually taken from those bands, and is only rough.", "Coordinates of k are in the reciprocal axes of the conventional cell."], "structure": {"cell": {"a": 4.528, "b": 3.431, "c": 5.496, "beta": 90.92}, "sites": [["Fe", "1a", 0, 0, 0], ["Fe", "1b", 0.4854, 0.5, 0.5123], ["Se", "1a", 0.7895, 0, 0.382], ["S", "1a", 0.2037, 0, 0.6358], ["S", "1b", 0.2919, 0.5, 0.1292], ["S", "1b", 0.7, 0.5, 0.8816]], "relaxed_in": "r²SCAN", "starting_structure": "a calculated one from the Open Quantum Materials Database"}, "values": {"band_gap_eV": 1.9, "gap_type": "indirect", "valence_top_at": "near k = (0.39, 0, −0.06)", "conduction_bottom_at": "near k = (0.01, 0, −0.37)", "least_direct_gap_eV": 2.39, "least_direct_gap_at": "near k = (0.39, 0, −0.06)", "band_gap_with_spin_orbit_eV": 1.9}, "ground_state": {"method": "r²SCAN", "program": "dft", "energy_above_hull_meV_per_atom": 31, "band_gap_eV": 1.08, "magnetic_order": "none"}, "notes_on_the_results": {"notes": ["Spin–orbit coupling doesn't change the gap in r²SCAN on this structure, and so is taken not to change HSE06's."]}, "run_times": {"this_property": ["HSE06 single point with band energies (6 atoms, 180 k-points, bands at 12 k-points): 19 s on 16 vCPUs (AMD EPYC).", "r²SCAN+SOC single point with band energies (6 atoms, 100 k-points, with a search for the band edges over many further k-points): 15 s on 16 vCPUs (AMD EPYC).", "Together these used 9.1 vCPU-minutes.", "Of these, the runs added for a study of the band edges with spin–orbit coupling (methods run: r²SCAN+SOC) used 4.0 vCPU-minutes.", "A calculation may also rest on runs that weren't added for it."]}}